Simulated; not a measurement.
{"formula": "La(SeO3)F", "space_group": "P2_1/c", "property": "spin–orbit splittings at the band edges", "method": {"name": "r²SCAN with spin–orbit coupling", "program": "dft", "known_error": "In our tests on 11 semiconductors with no atom heavier than tellurium, r²SCAN's split-off energies were typically 5% under the measured ones (in Carrier and Wei, arXiv:cond-mat/0403409), while its gaps are usually too narrow, and its spin splittings have had only one test against measurement (Sakano et al., arXiv:1205.3005)."}, "notes": ["The bands, and so the gap, were made self-consistent with spin–orbit coupling, with no atom moved.", "The crystal has an inversion, which with time reversal keeps every level twofold, so no band's spins are split.", "Coordinates of k are in the reciprocal axes of the conventional cell.", "The remaining notes are on the crystal's structure and ground state.", "A crystal with this formula and space group has been made, but this one began from another, predicted structure, and needn't have the same arrangement of atoms.", "The gap in r²SCAN is typically 20 to 30% too narrow, by our tests."], "values": {"r²SCAN_gap_without_the_coupling_eV": 4.79, "r²SCAN_gap_with_the_coupling_eV": 4.77, "valence_top_at": "near k = (0.21, 0, 0.33)", "conduction_bottom_at": "zone-boundary point k = (0, 0.5, 0.5)", "valence_spin_splitting_meV": 0, "valence_spin_splitting_coefficient_α_eV_Å": 0, "conduction_spin_splitting_meV": 0, "conduction_spin_splitting_coefficient_α_eV_Å": 0}, "structure": {"cell": {"a": 6.918, "b": 7.191, "c": 7.596, "beta": 102.03}, "sites": [["La", "4e", 0.1521, 0.129, 0.3181], ["Se", "4e", 0.3481, 0.6101, 0.2874], ["O", "4e", 0.1807, 0.0389, 0.6523], ["O", "4e", 0.1817, 0.7113, 0.7804], ["O", "4e", 0.4922, 0.6772, 0.1457], ["F", "4e", 0.1732, 0.1111, 0.0135]], "relaxed_in": "r²SCAN", "starting_structure": "a guess, made by putting other elements into another crystal's structure, and relaxing or resizing it with learned potentials"}, "ground_state": {"method": "r²SCAN", "program": "dft", "energy_above_hull_meV_per_atom": 22, "magnetic_order": "none"}, "notes_on_the_results": {"notes": ["Without the coupling, neither edge is a threefold level that lies clear of the other bands, so no split-off energy is given.", "The remaining notes are on the crystal's structure and ground state.", "Another structure of this formula, one from the Materials Project in space group P2_1/c too but with its atoms arranged differently, lies 18 meV per atom below the crystal."]}, "run_times": {"this_property": ["r²SCAN+SOC single point with band energies (24 atoms, 24 k-points, with a search for the band edges over many further k-points): 53 s on 16 vCPUs (Intel Xeon)."]}}